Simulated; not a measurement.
{"formula": "Ca3Cr2Si3O12", "space_group": "Ia-3d", "property": "the thermal expansion, the Grüneisen parameter, and the volume and bulk modulus when warm", "method": {"name": "quasi-harmonic phonons, starting from the crystal as relaxed in r²SCAN+U (U = 1 eV on Cr)", "program": "The DFT code; the learned potential PET-OMat", "settings": {"functional": "PBEsol", "axes": false}, "run_in": "PBEsol", "by_quantity": ["bulk modulus: PBEsol, Reuss's bound at 300 K, on the crystal relaxed again in that", "Grüneisen parameter, linear thermal expansion: PBEsol, quasi-harmonic to first order, at 300 K, on the crystal relaxed again in that", "heat capacity: PBEsol, quasi-harmonic to first order, at constant pressure, with the electrons' part, if any, at 300 K, on the crystal relaxed again in that", "mean linear thermal expansion: PBEsol, quasi-harmonic to first order, on the crystal relaxed again in that"], "in_general": "Phonons at a few wavevectors are calculated with the crystal pulled and pushed, after relaxing it in the chosen functional. Grüneisen's relation gives the expansion, at the volume of 0 K. Further anharmonicity and magnetic disorder are left out. For 50 simple crystals at 300 K, PBEsol and r²SCAN were typically 5–10% off measurement, and one time in ten a quarter off (Adachi, 2009; Corruccini and Gniewek, 1961; others). The DFT code gives the forces and stresses. Our own scripts take the compliance and the phonons by finite differences, and sum over the modes. Learned potentials, on structures that they relaxed, usually guide the choice of wavevectors and swelling.", "caveats": ["Learned potentials only chose its wavevectors and screened its stability.", "This first-order formula was chosen here over the full quasi-harmonic one because it matched measured expansions better, and this crystal may have been among those compared."]}, "structure": {"cell": {"a": 12.008}, "sites": [["Ca", "24c", 0.125, 0, 0.25], ["Cr", "16a", 0, 0, 0], ["Si", "24d", 0.375, 0, 0.25], ["O", "96h", 0.0392, 0.0479, 0.6545]], "relaxed_in": "r²SCAN+U (U = 1 eV on Cr)", "starting_structure": "a measured one from the Crystallography Open Database"}, "values": {"mean_linear_thermal_expansion_at_300_K_by_PBEsol_in_10⁻⁶/K": 7.3, "mean_linear_thermal_expansion_from_300_to_1000_K_by_PBEsol_in_10⁻⁶/K": 8.9, "mean_Grüneisen_parameter_at_300_K_by_PBEsol": 1.24, "thermal_pressure_coefficient_at_300_K_by_PBEsol_in_MPa/K": 3.32, "Reuss_bulk_modulus_at_300_K_by_PBEsol_in_GPa": "148.7 (and 155.7 at 0 K without vibrations)", "heat_capacity_at_constant_pressure_at_300_K_by_PBEsol_in_J/(K·mol_of_atoms)": 17.5, "volume_at_300_K_with_vibrations_by_PBEsol_in_Å³_per_atom": "10.84 (and 10.71 without them)", "mean_linear_thermal_expansion_at_300_K_in_the_full_quasi-harmonic_approximation_by_PBEsol_in_10⁻⁶/K": 7.5, "share_of_the_positive_part_of_the_expansion_at_300_K_that_modes_with_a_negative_Grüneisen_parameter_cancel_by_PBEsol_in_%": 0}, "notes_on_the_results": {"notes": ["Thermal expansion, quasi-harmonic to first order, in the DFT code with PBEsol, after relaxing the crystal again in that method, to 10.71 Å³ per atom. Its largest moment there is 2.36 μB, where r²SCAN+U gave 2.46. The phonons are frozen waves at one special wavevector, in a supercell of 160 atoms, with the crystal pulled and pushed by up to 0.8%. The wavevectors were chosen by the learned potential PET-OMat, which gives 8.4 × 10⁻⁶/K for the mean coefficient, on a structure that the potential relaxed and DFT didn't. In our tests on smaller cells such a set typically missed a denser one's mean coefficient by 1%, and one time in ten by 4%.", "At 300 K the mean linear coefficient is 7.3 × 10⁻⁶/K. The mean coefficient is 2.6 at 100 K, 5.7 at 200 K, 8.2 at 400 K, 8.7 at 500 K, 9.2 at 700 K, 9.6 at 1000 K and 9.7 at 1300 K, and averages 8.9 from 300 to 1000 K. The modes and the stiffness are kept as at 0 K, so a real crystal's coefficient usually rises further when hot.", "At 300 K the coefficient is the mean Grüneisen parameter, 1.24, times the heat capacity, 2.67 J/(K cm³), over three times the bulk modulus, 150.8 GPa by Reuss's bound, all at the volume that zero-point motion gives at 0 K. The first two multiply to the thermal pressure coefficient, by which the pressure rises at fixed volume: 3.32 MPa/K. The full quasi-harmonic approximation, which lets the crystal soften as it swells and here, as a simplification, takes each frequency as a straight line in the strain, gives 7.5 × 10⁻⁶/K, and in insulators tends to overshoot.", "The lowest third of the modes, at 211 cm⁻¹ on average and with 37% of their kinetic energy on Ca, have a Grüneisen parameter of 1.50, and add 3.9 × 10⁻⁶/K to the mean coefficient. For the middle third (382 cm⁻¹, 72% on O) those are 1.16 and 2.5, and for the highest (724 cm⁻¹, 71% on O) 0.83 and 1.0. In our test, a finer set of wavevectors typically moved such a parameter by under 0.1, but by up to 0.4, and a frequency by up to 6%. No mode at these wavevectors has a negative Grüneisen parameter.", "Zero-point motion changes the static crystal's volume by +0.83%, and warming to 300 K by a further +0.35%, which makes 10.84 Å³ per atom. That takes the bulk modulus from the static crystal's 155.7 GPa to 148.7. The heat capacity at 300 K is 17.4 J/(K·mol of atoms) at constant volume, and 17.5 at constant pressure.", "The calculated modes' frequencies follow, in cm⁻¹ at the volume of 0 K, with each one's Grüneisen parameter under an even pressure in brackets. At H: 6 × 112 (0.57), 2 × 117 (1.52), 4 × 127 (1.16), 4 × 161 (2.72), 6 × 164 (2.82), 4 × 187 (1.86), 6 × 193 (1.30), 2 × 194 (2.72), 6 × 207 (1.29), 6 × 213 (1.10), 6 × 233 (1.12), 2 × 244 (1.73), 2 × 254 (0.90), 4 × 264 (1.66), 6 × 265 (1.65), 6 × 277 (1.18), 2 × 291 (1.21), 6 × 294 (1.27), 4 × 315 (1.64), 6 × 318 (1.14), 6 × 330 (1.38), 4 × 333 (0.67), 6 × 341 (1.48), 6 × 357 (1.18), 2 × 362 (1.05), 6 × 367 (1.32), 4 × 386 (1.33), 6 × 394 (1.04), 2 × 394 (1.09), 6 × 405 (1.17), 6 × 411 (1.22), 6 × 443 (0.89), 4 × 468 (0.88), 6 × 477 (0.76), 2 × 479 (0.76), 6 × 499 (0.62), 6 × 535 (0.99), 4 × 541 (0.73), 2 × 548 (0.94), 6 × 561 (0.60), 6 × 594 (0.69), 4 × 794 (1.06), 6 × 799 (1.00), 6 × 817 (0.89), 2 × 817 (1.04), 4 × 819 (1.04), 6 × 828 (0.92), 6 × 839 (0.95), 6 × 873 (0.93), 2 × 921 (0.86), 6 × 947 (0.82).", "In DFT the crystal is stable at the wavevectors that were calculated, near the volume that zero-point motion gives it, and hasn't been tested elsewhere. It is stable throughout the zone in the learned potential PET-OMat, on a structure that the potential relaxed and DFT didn't. Left out are defects, melting and other changes of phase, and any anharmonicity beyond the modes' shift with strain. The spins keep their order at 0 K, so what its loss does to the volume, which makes Invar and other magnets shrink, is left out too."], "on_the_method": {"caveats": ["The wavevectors were chosen by the learned potential PET-OMat, which gives 8.4 × 10⁻⁶/K for the mean coefficient, on a structure that the potential relaxed and DFT didn't. In our tests on smaller cells such a set typically missed a denser one's mean coefficient by 1%, and one time in ten by 4%.", "For the middle third (382 cm⁻¹, 72% on O) those are 1.16 and 2.5, and for the highest (724 cm⁻¹, 71% on O) 0.83 and 1.0. In our test, a finer set of wavevectors typically moved such a parameter by under 0.1, but by up to 0.4, and a frequency by up to 6%."]}}, "run_times": {"this_calculation": ["PBEsol single point, 26 runs (spin-polarised): from 11 s (80 atoms, 3×3×3 k-mesh) to 3.0 min (160 atoms, 16 k-points) on 16 vCPUs (AMD EPYC), summing to 35 min.", "PBEsol relaxation (80 atoms, 3×3×3 k-mesh, spin-polarised, 6 steps): 20 s on 16 vCPUs (AMD EPYC).", "The learned potential PET-OMat, relaxation, and quasi-harmonic phonons in supercells (80-atom unit cell): 2.9 min on 16 vCPUs (AMD EPYC).", "Together these used 10 vCPU-hours."]}}